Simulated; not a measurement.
{"series": "A free film of a compound in the phase polar orthorhombic (Pca2₁) with (001) faces, 6 layers of cations thick, at its crystal's own lattice, with 1 × (O replaced by 2 Cl) on each face of the cell", "what_changes": "the compound", "about": "These values are gathered from the members' own records, and the series may have further members that aren't given here. A pair of members is compared in the methods that have both. The methods disagree on it if two put it in opposite orders, each by more than any stated margin, and it's otherwise too close to tell if one is within that margin. Signs are counted likewise. A percentage is null where the mean size is within the margin. Agreement between methods doesn't show that they're right.", "quantities": [{"quantity": "the film's energy over the compound's usual crystal, against free HCl and H2O at 0 K, in meV per cation", "methods_and_checks": ["Single points, in VASP unless another code is named, on r²SCAN+rVV10 structures that the learned potential PET-MAD searched, at 0 K with static nuclei. One-shot HSE06 is HSE06's energy and levels on r²SCAN+rVV10's orbitals, without self-consistency. It hasn't been checked against measurements. A search with twice the effort, from another seed, found a lower form, by over 0.02 J/m², in 3 of 34 films with an ending or moved ions that keep their phase. The largest gain was 0.09 J/m², or 8% of their mean surface energy. The records give the forms so found, but a film with no such start may have missed as much."], "members": [{"member": "HfO2", "note": "It has left its phase, as it was cut, and its middle fits the monoclinic (P2₁/c) crystal.", "r²SCAN+rVV10": 407.2, "r²SCAN": 386.8, "PBEsol": 354.1, "LDA": 346.6, "one-shot HSE06": 360.1, "HSE06": 357.8}, {"member": "ZrO2", "note": "It has left its phase, as it was cut, and its middle fits the polar orthorhombic (Pca2₁) crystal.", "r²SCAN+rVV10": 337.9, "r²SCAN": 331.3, "PBEsol": 297.1, "LDA": 281.8, "one-shot HSE06": 326.3, "HSE06": 325.0}, {"member": "Hf0.5Zr0.5O2", "note": "It has left its phase, as it was cut, and its middle fits the monoclinic (P2₁/c) crystal.", "r²SCAN+rVV10": 369.9, "r²SCAN": 350.4, "PBEsol": 321.1, "LDA": 315.2, "one-shot HSE06": 327.6, "HSE06": 326.3}], "agreement": {"margin": 3.0, "all methods": {"on_each_member's_sign": {"agree": 3, "disagree": 0}, "on_each_pair's_order": {"agree": 2, "disagree": 0, "too_close_to_tell": 1}}, "r²SCAN against r²SCAN+rVV10": {"on_each_member's_sign": {"agree": 3, "disagree": 0}, "on_each_pair's_order": {"agree": 3, "disagree": 0}, "mean_difference": -15.5, "mean_absolute_difference_as_percent_of_the_mean_size": 4.2, "mean_absolute_difference_in_changes_between_members_as_percent_of_their_mean_size": 19.9}, "PBEsol against r²SCAN+rVV10": {"on_each_member's_sign": {"agree": 3, "disagree": 0}, "on_each_pair's_order": {"agree": 3, "disagree": 0}, "mean_difference": -47.6, "mean_absolute_difference_as_percent_of_the_mean_size": 12.8, "mean_absolute_difference_in_changes_between_members_as_percent_of_their_mean_size": 17.7}, "LDA against r²SCAN+rVV10": {"on_each_member's_sign": {"agree": 3, "disagree": 0}, "on_each_pair's_order": {"agree": 3, "disagree": 0}, "mean_difference": -57.1, "mean_absolute_difference_as_percent_of_the_mean_size": 15.4, "mean_absolute_difference_in_changes_between_members_as_percent_of_their_mean_size": 8.5}, "one-shot HSE06 against r²SCAN+rVV10": {"on_each_member's_sign": {"agree": 3, "disagree": 0}, "on_each_pair's_order": {"agree": 2, "disagree": 0, "too_close_to_tell": 1}, "mean_difference": -33.7, "mean_absolute_difference_as_percent_of_the_mean_size": 9.1, "mean_absolute_difference_in_changes_between_members_as_percent_of_their_mean_size": 51.2}, "HSE06 against r²SCAN+rVV10": {"on_each_member's_sign": {"agree": 3, "disagree": 0}, "on_each_pair's_order": {"agree": 2, "disagree": 0, "too_close_to_tell": 1}, "mean_difference": -35.3, "mean_absolute_difference_as_percent_of_the_mean_size": 9.5, "mean_absolute_difference_in_changes_between_members_as_percent_of_their_mean_size": 52.7}}}, {"quantity": "the film's gap, in eV", "methods_and_checks": ["Single points, in VASP unless another code is named, on r²SCAN+rVV10 structures that the learned potential PET-MAD searched, at 0 K with static nuclei. One-shot HSE06 is HSE06's energy and levels on r²SCAN+rVV10's orbitals, without self-consistency. The crystals' ionisation energies in HSE06, one-shot or self-consistent, against 9 from photoemission on oxides and GaN: 7% off on average (our mark is 10%), and 3 are too large in size; the changes between them are 71% off (mark 50%), and 24 of 27 go the right way. This missed our marks. A search with twice the effort, from another seed, found a lower form, by over 0.02 J/m², in 3 of 34 films with an ending or moved ions that keep their phase. The largest gain was 0.09 J/m², or 8% of their mean surface energy. The records give the forms so found, but a film with no such start may have missed as much. One-shot gaps are wider than self-consistent ones by 10% in TiO2, 32% in CeO2, and within 5% of them in our other compounds that had both."], "members": [{"member": "HfO2", "note": "It has left its phase, as it was cut, and its middle fits the monoclinic (P2₁/c) crystal.", "r²SCAN+rVV10": 4.03, "one-shot HSE06": 5.15, "HSE06": 5.01}, {"member": "ZrO2", "note": "It has left its phase, as it was cut, and its middle fits the polar orthorhombic (Pca2₁) crystal.", "r²SCAN+rVV10": 3.25, "one-shot HSE06": 4.37, "HSE06": 4.23}, {"member": "Hf0.5Zr0.5O2", "note": "It has left its phase, as it was cut, and its middle fits the monoclinic (P2₁/c) crystal.", "r²SCAN+rVV10": 3.74, "one-shot HSE06": 4.86, "HSE06": 4.71}], "agreement": {"margin": 0.05, "all methods": {"on_each_member's_sign": {"agree": 3, "disagree": 0}, "on_each_pair's_order": {"agree": 3, "disagree": 0}}, "one-shot HSE06 against r²SCAN+rVV10": {"on_each_member's_sign": {"agree": 3, "disagree": 0}, "on_each_pair's_order": {"agree": 3, "disagree": 0}, "mean_difference": 1.12, "mean_absolute_difference_as_percent_of_the_mean_size": 30.5, "mean_absolute_difference_in_changes_between_members_as_percent_of_their_mean_size": 0.0}, "HSE06 against r²SCAN+rVV10": {"on_each_member's_sign": {"agree": 3, "disagree": 0}, "on_each_pair's_order": {"agree": 3, "disagree": 0}, "mean_difference": 0.977, "mean_absolute_difference_as_percent_of_the_mean_size": 26.6, "mean_absolute_difference_in_changes_between_members_as_percent_of_their_mean_size": 1.3}}}, {"quantity": "the vacuum's level beside the polarisation's negative face, over that beside its positive one, in eV", "methods_and_checks": ["Single points, in VASP unless another code is named, on r²SCAN+rVV10 structures that the learned potential PET-MAD searched, at 0 K with static nuclei. One-shot HSE06 is HSE06's energy and levels on r²SCAN+rVV10's orbitals, without self-consistency. It hasn't been checked against measurements. A search with twice the effort, from another seed, found a lower form, by over 0.02 J/m², in 3 of 34 films with an ending or moved ions that keep their phase. The largest gain was 0.09 J/m², or 8% of their mean surface energy. The records give the forms so found, but a film with no such start may have missed as much."], "members": [{"member": "HfO2", "note": "It has left its phase, as it was cut, and its middle fits the monoclinic (P2₁/c) crystal.", "r²SCAN+rVV10": 0.11, "r²SCAN": 0.11, "PBEsol": 0.09, "LDA": 0.08}, {"member": "ZrO2", "note": "It has left its phase, as it was cut, and its middle fits the polar orthorhombic (Pca2₁) crystal.", "r²SCAN+rVV10": 0.01, "r²SCAN": 0.01, "PBEsol": 0.01, "LDA": 0.01}, {"member": "Hf0.5Zr0.5O2", "note": "It has left its phase, as it was cut, and its middle fits the monoclinic (P2₁/c) crystal.", "r²SCAN+rVV10": 0.19, "r²SCAN": 0.19, "PBEsol": 0.16, "LDA": 0.16}], "agreement": {"margin": 0.05, "all methods": {"on_each_member's_sign": {"agree": 2, "disagree": 0, "too_close_to_tell": 1}, "on_each_pair's_order": {"agree": 3, "disagree": 0}}, "r²SCAN against r²SCAN+rVV10": {"on_each_member's_sign": {"agree": 2, "disagree": 0, "too_close_to_tell": 1}, "on_each_pair's_order": {"agree": 3, "disagree": 0}, "mean_difference": 0.0, "mean_absolute_difference_as_percent_of_the_mean_size": 0.0, "mean_absolute_difference_in_changes_between_members_as_percent_of_their_mean_size": 0.0}, "PBEsol against r²SCAN+rVV10": {"on_each_member's_sign": {"agree": 2, "disagree": 0, "too_close_to_tell": 1}, "on_each_pair's_order": {"agree": 3, "disagree": 0}, "mean_difference": -0.0167, "mean_absolute_difference_as_percent_of_the_mean_size": 16.1, "mean_absolute_difference_in_changes_between_members_as_percent_of_their_mean_size": 16.7}, "LDA against r²SCAN+rVV10": {"on_each_member's_sign": {"agree": 2, "disagree": 0, "too_close_to_tell": 1}, "on_each_pair's_order": {"agree": 3, "disagree": 0}, "mean_difference": -0.02, "mean_absolute_difference_as_percent_of_the_mean_size": 19.4, "mean_absolute_difference_in_changes_between_members_as_percent_of_their_mean_size": 16.7}}}]}